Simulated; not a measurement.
{"formula": "Rb2NaCu2Cl6", "space_group": "C2/m", "property": "magnetic ground state among collinear orders", "method": {"name": "r²SCAN+rVV10", "program": "dft", "known_error": "On oxides and halides that come out as metals without a U in our tests, it told rightly whether a magnet has a net moment or is an antiferromagnet in 25 of 44, and gave moments to 32 of 38 that have no magnetic order. Its competing phases and elements may have used any of our builds. Put on one zero, their energies agreed within 0.13 meV per atom in nine of ten, but about one magnetic run in fifty ended in another state."}, "notes": ["The moments are spins alone, and a site's is that within a sphere whose radius is about 0.4 of its atom's shortest bond.", "A label such as Cl2 counts that element's sites, in the structure's order.", "r²SCAN binds monovalent Cu in halides too weakly against divalent Cu and the metal, by 0.3 to 0.5 eV for each Cu atom in our tests against measurement. So it makes the real CuCl, CuBr and CuI unstable, and halides with less Cu too stable.", "Without a U, r²SCAN+rVV10 can turn an insulating oxide or halide with moments into a metal.", "r²SCAN+rVV10 can give a metal moments that are too large, or that the real one lacks, and can choose the wrong order."], "caution": "Some of these results are doubtful; see the notes after them.", "values": {"magnetic_order": "ferromagnetic", "kind_of_order_is_decided_in_this_method": false, "net_moment_μB_per_formula_unit": 1.0, "magnetisation_T": 0.039, "site_moments_μB": {"Cu": 0.33, "Cl2": 0.05}, "spin_polarisation_at_fermi_level_percent": -100, "whole_band_gap_of_the_insulating_spin_eV": 4.03, "list_of_orders": [{"order": "parallel spins", "energy_meV_per_magnetic_atom": 0}, {"order": "spins opposed in none of the Cu–Cu pairs at 2.84 Å, all at 5.19 Å and all at 5.87 Å", "energy_meV_per_magnetic_atom": 0.1}, {"order": "spins opposed in none of the Cu–Cu pairs at 2.84 Å, all at 5.19 Å and none at 5.87 Å", "energy_meV_per_magnetic_atom": 0.3}, {"order": "spins opposed in none of the Cu–Cu pairs at 2.84 Å, none at 5.19 Å and all at 5.87 Å", "energy_meV_per_magnetic_atom": 0.3}, {"order": "spins opposed in all of the Cu–Cu pairs at 2.84 Å, none at 5.19 Å and none at 5.87 Å", "energy_meV_per_magnetic_atom": 1.0}]}, "structure": {"cell": {"a": 12.689, "b": 7.027, "c": 7.561, "beta": 118.83}, "sites": [["Rb", "4i", 0.2236, 0, 0.708], ["Na", "2a", 0, 0, 0], ["Cu", "4i", 0.4419, 0, 0.2855], ["Cl", "4i", 0.2477, 0, 0.1635], ["Cl", "8j", 0.0501, 0.25, 0.306]], "relaxed_in": "r²SCAN+rVV10", "starting_structure": "a calculated one from the Alexandria database"}, "ground_state": {"method": "r²SCAN+rVV10", "program": "dft", "energy_above_hull_meV_per_atom": 48}, "notes_on_the_results": {"notes": ["By their coarse meshes of k-points, the list's energies can be several meV off.", "The polarisation is averaged over about 0.1 eV, and is negative since it favours the minority spin.", "The magnetic order is undecided, since the lowest states are too close to rank with confidence. One of them has opposed spins and no net moment, and the values are for another.", "This is the lowest state found from 19 collinear starts. The list's distances and energies, per Cu, are from rougher runs with fewer k-points, on the structure relaxed from parallel spins. With the full k-points, and relaxed only where that promised a gain, the best other state lies 0.1 meV per Cu higher. The list leaves out further states, from +1.1 up.", "The ground state's Fermi level lies about 0.2 eV above a gap of about 0.4 eV, with 1 electron between them for every 11 atoms, and about 0.2 eV below a gap of about 3.2 eV, with 1 hole between them for every 11 atoms. It is a half-metal, with its gap in the majority spin."]}}